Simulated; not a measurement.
{"formula": "RbKB2Br8", "space_group": "R-3", "property": "Bader charges", "method": {"name": "r²SCAN+rVV10, with Bader's analysis of the density", "program": "our DFT code", "known_error": "In our tests on over 100 crystals, our DFT code's and VASP's mean charges of an element differed by 0.01 e in the median, and by about 0.3 e at most, in perchlorates, where our DFT code's match a calculation with all the electrons."}, "notes": ["A Bader charge is not an oxidation state: in a salt it's usually smaller, and in an alloy it also counts how the atoms share the space.", "Our own script averages the atoms' charges, and gives any maximum of the density on a bond between two like atoms of a non-metal or metalloid to those atoms.", "The remaining notes are on the crystal's structure and ground state.", "The gap of a halide in r²SCAN+rVV10 is typically 25 to 35% too narrow, by our tests."], "structure": {"cell": {"a": 6.638, "c": 28.656}, "sites": [["Rb", "3a", 0, 0, 0], ["K", "3b", 0, 0, 0.5], ["B", "6c", 0, 0, 0.2579], ["Br", "6c", 0, 0, 0.3281], ["Br", "18f", 0.0199, 0.4142, 0.4327]], "relaxed_in": "r²SCAN+rVV10", "starting_structure": "a calculated one from the Alexandria database"}, "values": {"mean_charges_e": {"Rb": 0.87, "K": 0.87, "B": 1.53, "Br": -0.6}, "mean_basin_volumes_Å3": {"Rb": 28.4, "K": 22.9, "B": 4.4, "Br": 37.9}}, "ground_state": {"method": "r²SCAN+rVV10", "program": "our DFT code", "energy_above_hull_meV_per_atom": 1, "magnetic_order": "none"}, "run_times": {"this_property": ["Our DFT code, r²SCAN+rVV10 single point with Bader charges (12 atoms, 108 k-points): 35 s on 4 vCPUs (Intel Xeon)."]}}